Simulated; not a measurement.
{"formula": "AuZnBi", "space_group": "R-3m", "property": "plasma frequency and Fermi velocity", "method": {"name": "r²SCAN+rVV10", "program": "The DFT code and BoltzTraP2 26.3.1", "known_error": "In our tests on 28 metals, its plasma frequencies missed the measured ones by 13% in the median and were mostly too high, most of all in the magnets Fe and FeSn, at 1.7 and 2.6 times the measured."}, "notes": ["BoltzTraP2 interpolated the bands from 438 irreducible k-points. The sums over the Fermi surface are at 300 K, without spin–orbit coupling. The plasma frequency is Drude's, unscreened. All electrons are taken to have one mean free path λ, which isn't calculated. Correlations that make electrons heavier are left out."], "structure": {"cell": {"a": 4.255, "c": 26.334}, "sites": [["Au", "6c", 0, 0, 0.1016], ["Zn", "6c", 0, 0, 0.1988], ["Bi", "6c", 0, 0, 0.3795]], "relaxed_in": "r²SCAN+rVV10", "starting_structure": "a calculated one from the Alexandria database"}, "values": {"plasma_frequency_eV": 7.53, "rms_fermi_velocity_1e5_m_per_s": 11.2, "resistivity_times_mean_free_path_1e-16_ohm_m2": 10.1, "lowest_plasma_frequency_eV": 6.27, "highest_plasma_frequency_eV": 8.09, "resistivity_times_mean_free_path_along_best_axis_1e-16_ohm_m2": 8.94, "resistivity_times_mean_free_path_along_worst_axis_1e-16_ohm_m2": 13.9}, "ground_state": {"method": "r²SCAN+rVV10", "program": "dft", "energy_above_hull_meV_per_atom": 110, "magnetic_order": "none"}, "notes_on_the_results": {"notes": ["The plasma frequency is 8.09 eV in the ab plane and 6.27 along c, with a root mean square of 7.53. On their own k-mesh, these sums have 0.40 states per eV and atom at the Fermi level.", "The resistivity times λ is 8.94 × 10⁻¹⁶ Ω m² in the ab plane and 13.9 along c, with a harmonic mean of 10.1."]}, "run_times": {"this_property": ["r²SCAN+rVV10 single point with band energies (6 atoms, 392 k-points, bands at 66 k-points): 15 s on 4 vCPUs (AMD EPYC).", "r²SCAN+rVV10 single point with band energies, 4 runs (6 atoms, 392 k-points): from 8 s to 12 s (both of those: bands at 320 k-points) on 16 vCPUs (AMD EPYC), summing to 38 s.", "BoltzTraP2, band interpolation and Boltzmann transport, 3 runs (6 atoms, 6 bands): from 13 s (66 irreducible k-points) to 17 s (169 irreducible k-points) on 4 vCPUs (Intel Xeon), summing to 43 s.", "Together these used 14 vCPU-minutes."]}}